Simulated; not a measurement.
{"material": "amorphous La₀.₆Si₀.₄O₁.₄₆N₀.₁₆ on 4H-SiC", "family": "amorphous insulators on GaN and silicon carbide", "design": {"channel": "4H-SiC", "host": "La", "guest": "Si", "share": 0.4, "nitrogen": 0.1}, "what": "one periodic stack of amorphous La₀.₆Si₀.₄O₁.₄₆N₀.₁₆ and 4H-SiC(0001), with two interfaces", "formula": "La21C120H24N7O61Si134", "method": "Quenched from the melt with the learned potential PET-MAD, and partly relaxed in r²SCAN with the channel's inner planes held. The barriers use this stack's line-up, HSE06 edges for the channel, and dielectric-dependent PBE0 edges for the vibrating glass. The channel is two mirrored halves, whose backs are capped with hydrogen and face each other across a gap.", "check_against_measurements": {"summary": "Barriers for holes were compared with 18 photoemission values from three groups, mostly of simple oxides on GaN. A change of insulator within one group's values was 0.63 eV off, against 1.03 eV for predicting no change, but among the metal oxides alone it was hardly better than predicting no change. Barriers for electrons failed the same check (1.6 eV off, no better than no change), and oxynitrides, the interface's own dipole and the other properties are unchecked.", "properties": {"barrier for holes": {"bar": "missed, with an error in a change of 0.63 eV, where 0.5 was allowed and predicting no change gives 1.03", "least_change_taken_as_resolved": "0.65 eV"}}, "failed": {"barrier for electrons": "an error in a change of 1.63 eV, against a bar of 0.50 and 1.60 for predicting no change"}}, "known_limit": "Against 12 measured cases on GaN and SiC, ten of this method's conduction edges were within about 0.8 eV, as often high as low. MgO's was about 3 eV too low, and that of an oxide of Al and Ti 1.5 eV too high. So a change in the barrier for electrons between insulators was no better than predicting none.", "caveats": ["By our own rule, a cell is partly crystallised if its cations' strongest Bragg peak is over half a perfect crystal's. Glassy ones have 0.15 to 0.4 of it, and some lie between.", "The hybrid's gaps of these glasses can miss those of real films by about 2 eV either way. Silica's is 9.9 eV against a measured 8.9 (Afanas'ev and Stesmans, 2000), and MgO's barriers on GaN are 2.3 eV for holes and 0.1 for electrons, against a measured 1.2 and 2.8 (Supardan and colleagues, 2019)."], "quench_ps": 13.8, "partly_crystallised": false, "strongest_bragg_peak_of_the_cations": 0.453, "barriers_ev": {"electrons": 1.224, "holes": 0.971}, "r2scan_gap_at_one_k_point_ev": 1.825, "largest_force_left_ev_angstrom": 0.376, "structure_from_learned_potential": {"lattice_angstrom": [[9.228, 5.328, 0.0], [-9.228, 5.328, 0.0], [0.0, 0.0, 44.679]], "sites_fractional": [["Si", 0.0006, 0.5004, 0.6074], ["Si", 0.1683, 0.8337, 0.6124], ["Si", 0.0008, 0.9991, 0.6156], ["Si", 0.1677, 0.3377, 0.614], ["Si", 0.3355, 0.6676, 0.6112], ["Si", 0.3299, 0.1676, 0.6153], ["Si", 0.4985, 0.5011, 0.6132], ["Si", 0.6672, 0.8302, 0.6143], ["Si", 0.4989, 0.9981, 0.6154], ["Si", 0.664, 0.3301, 0.6144], ["Si", 0.8369, 0.6654, 0.6157], ["Si", 0.8304, 0.1597, 0.6144], ["C", 0.1679, 0.6678, 0.5978], ["C", 0.3339, 0.002, 0.5999], ["C", 0.1648, 0.1677, 0.6003], ["C", 0.3333, 0.5006, 0.5979], ["C", 0.5023, 0.8348, 0.5991], ["C", 0.4987, 0.3328, 0.6004], ["C", 0.6691, 0.6646, 0.6003], ["C", 0.8342, 0.9974, 0.5999], ["C", 0.6654, 0.164, 0.6004], ["C", 0.8307, 0.4977, 0.5992], ["C", 0.001, 0.833, 0.6002], ["C", 0.997, 0.3294, 0.5993], ["Si", 0.167, 0.6671, 0.5558], ["Si", 0.3337, 0.0009, 0.5575], ["Si", 0.1663, 0.1666, 0.5578], ["Si", 0.3336, 0.4999, 0.5565], ["Si", 0.501, 0.8341, 0.5571], ["Si", 0.4994, 0.333, 0.5576], ["Si", 0.6673, 0.6664, 0.5576], ["Si", 0.8336, 0.9996, 0.5576], ["Si", 0.6659, 0.1655, 0.5577], ["Si", 0.8322, 0.4996, 0.5567], ["Si", 0.9999, 0.8338, 0.5576], ["Si", 0.9992, 0.332, 0.5567], ["C", 0.1667, 0.5, 0.543], ["C", 0.3333, 0.8333, 0.543], ["C", 0.1667, 1.0, 0.543], ["C", 0.3333, 0.3333, 0.543], ["C", 0.5, 0.6667, 0.543], ["C", 0.5, 0.1667, 0.543], ["C", 0.6667, 0.5, 0.543], ["C", 0.8333, 0.8333, 0.543], ["C", 0.6667, 1.0, 0.543], ["C", 0.8333, 0.3333, 0.543], ["C", 0.0, 0.6667, 0.543], ["C", 0.0, 0.1667, 0.543], ["Si", 0.1667, 0.5, 0.5007], ["Si", 0.3333, 0.8333, 0.5007], ["Si", 0.1667, 1.0, 0.5007], ["Si", 0.3333, 0.3333, 0.5007], ["Si", 0.5, 0.6667, 0.5007], ["Si", 0.5, 0.1667, 0.5007], ["Si", 0.6667, 0.5, 0.5007], ["Si", 0.8333, 0.8333, 0.5007], ["Si", 0.6667, 1.0, 0.5007], ["Si", 0.8333, 0.3333, 0.5007], ["Si", 0.0, 0.6667, 0.5007], ["Si", 0.0, 0.1667, 0.5007], ["C", 0.1667, 0.6667, 0.4865], ["C", 0.3333, 0.0, 0.4865], ["C", 0.1667, 0.1667, 0.4865], ["C", 0.3333, 0.5, 0.4865], ["C", 0.5, 0.8333, 0.4865], ["C", 0.5, 0.3333, 0.4865], ["C", 0.6667, 0.6667, 0.4865], ["C", 0.8333, 0.0, 0.4865], ["C", 0.6667, 0.1667, 0.4865], ["C", 0.8333, 0.5, 0.4865], ["C", 0.0, 0.8333, 0.4865], ["C", 0.0, 0.3333, 0.4865], ["Si", 0.1667, 0.6667, 0.4443], ["Si", 0.3333, 0.0, 0.4443], ["Si", 0.1667, 0.1667, 0.4443], ["Si", 0.3333, 0.5, 0.4443], ["Si", 0.5, 0.8333, 0.4443], ["Si", 0.5, 0.3333, 0.4443], ["Si", 0.6667, 0.6667, 0.4443], ["Si", 0.8333, 0.0, 0.4443], ["Si", 0.6667, 0.1667, 0.4443], ["Si", 0.8333, 0.5, 0.4443], ["Si", 0.0, 0.8333, 0.4443], ["Si", 0.0, 0.3333, 0.4443], ["C", 1.0, 0.5, 0.4303], ["C", 0.1667, 0.8333, 0.4303], ["C", 0.0, 0.0, 0.4303], ["C", 0.1667, 0.3333, 0.4303], ["C", 0.3333, 0.6667, 0.4303], ["C", 0.3333, 0.1667, 0.4303], ["C", 0.5, 0.5, 0.4303], ["C", 0.6667, 0.8333, 0.4303], ["C", 0.5, 1.0, 0.4303], ["C", 0.6667, 0.3333, 0.4303], ["C", 0.8333, 0.6667, 0.4303], ["C", 0.8333, 0.1667, 0.4303], ["Si", 1.0, 0.5, 0.3879], ["Si", 0.1667, 0.8333, 0.3879], ["Si", 0.0, 0.0, 0.3879], ["Si", 0.1667, 0.3333, 0.3879], ["Si", 0.3333, 0.6667, 0.3879], ["Si", 0.3333, 0.1667, 0.3879], ["Si", 0.5, 0.5, 0.3879], ["Si", 0.6667, 0.8333, 0.3879], ["Si", 0.5, 1.0, 0.3879], ["Si", 0.6667, 0.3333, 0.3879], ["Si", 0.8333, 0.6667, 0.3879], ["Si", 0.8333, 0.1667, 0.3879], ["C", 0.1667, 0.6667, 0.3738], ["C", 0.3333, 0.0, 0.3738], ["C", 0.1667, 0.1667, 0.3738], ["C", 0.3333, 0.5, 0.3738], ["C", 0.5, 0.8333, 0.3738], ["C", 0.5, 0.3333, 0.3738], ["C", 0.6667, 0.6667, 0.3738], ["C", 0.8333, 0.0, 0.3738], ["C", 0.6667, 0.1667, 0.3738], ["C", 0.8333, 0.5, 0.3738], ["C", 0.0, 0.8333, 0.3738], ["C", 0.0, 0.3333, 0.3738], ["H", 0.1667, 0.6667, 0.3499], ["H", 0.3333, 0.0, 0.3499], ["H", 0.1667, 0.1667, 0.3499], ["H", 0.3333, 0.5, 0.3499], ["H", 0.5, 0.8333, 0.3499], ["H", 0.5, 0.3333, 0.3499], ["H", 0.6667, 0.6667, 0.3499], ["H", 0.8333, 0.0, 0.3499], ["H", 0.6667, 0.1667, 0.3499], ["H", 0.8333, 0.5, 0.3499], ["H", 0.0, 0.8333, 0.3499], ["H", 0.0, 0.3333, 0.3499], ["Si", 0.0019, 0.5015, 0.0012], ["Si", 0.1665, 0.8335, 0.0003], ["Si", 0.9992, 0.002, 0.9998], ["Si", 0.1722, 0.3333, 0.9986], ["Si", 0.3341, 0.6686, 0.9998], ["Si", 0.3268, 0.1652, 0.0008], ["Si", 0.5034, 0.5082, 0.002], ["Si", 0.6675, 0.8488, 0.9981], ["Si", 0.4931, 0.9999, 0.0011], ["Si", 0.6617, 0.3414, 0.9981], ["Si", 0.8435, 0.6725, 0.0002], ["Si", 0.8315, 0.1723, 0.0002], ["C", 0.1668, 0.6676, 0.015], ["C", 0.3298, 0.0013, 0.0147], ["C", 0.1643, 0.1681, 0.0147], ["C", 0.3334, 0.502, 0.0139], ["C", 0.5009, 0.837, 0.0145], ["C", 0.4968, 0.3357, 0.014], ["C", 0.6745, 0.679, 0.012], ["C", 0.8328, 0.0062, 0.0136], ["C", 0.6628, 0.1719, 0.0124], ["C", 0.8322, 0.5006, 0.0139], ["C", 0.0032, 0.8375, 0.0146], ["C", 0.0032, 0.3348, 0.0125], ["Si", 0.1668, 0.667, 0.0567], ["Si", 0.3322, 0.9998, 0.0567], ["Si", 0.1662, 0.1671, 0.0566], ["Si", 0.3327, 0.4999, 0.0563], ["Si", 0.5006, 0.8339, 0.0565], ["Si", 0.4995, 0.3334, 0.0564], ["Si", 0.6688, 0.6701, 0.0558], ["Si", 0.8327, 0.0006, 0.0562], ["Si", 0.6658, 0.1679, 0.0559], ["Si", 0.8329, 0.5, 0.0564], ["Si", 0.0008, 0.834, 0.0566], ["Si", 0.0011, 0.3334, 0.056], ["C", 0.1667, 0.5, 0.0703], ["C", 0.3333, 0.8333, 0.0703], ["C", 0.1667, 1.0, 0.0703], ["C", 0.3333, 0.3333, 0.0703], ["C", 0.5, 0.6667, 0.0703], ["C", 0.5, 0.1667, 0.0703], ["C", 0.6667, 0.5, 0.0703], ["C", 0.8333, 0.8333, 0.0703], ["C", 0.6667, 1.0, 0.0703], ["C", 0.8333, 0.3333, 0.0703], ["C", 0.0, 0.6667, 0.0703], ["C", 0.0, 0.1667, 0.0703], ["Si", 0.1667, 0.5, 0.1127], ["Si", 0.3333, 0.8333, 0.1127], ["Si", 0.1667, 1.0, 0.1127], ["Si", 0.3333, 0.3333, 0.1127], ["Si", 0.5, 0.6667, 0.1127], ["Si", 0.5, 0.1667, 0.1127], ["Si", 0.6667, 0.5, 0.1127], ["Si", 0.8333, 0.8333, 0.1127], ["Si", 0.6667, 1.0, 0.1127], ["Si", 0.8333, 0.3333, 0.1127], ["Si", 0.0, 0.6667, 0.1127], ["Si", 0.0, 0.1667, 0.1127], ["C", 0.1667, 0.6667, 0.1268], ["C", 0.3333, 0.0, 0.1268], ["C", 0.1667, 0.1667, 0.1268], ["C", 0.3333, 0.5, 0.1268], ["C", 0.5, 0.8333, 0.1268], ["C", 0.5, 0.3333, 0.1268], ["C", 0.6667, 0.6667, 0.1268], ["C", 0.8333, 0.0, 0.1268], ["C", 0.6667, 0.1667, 0.1268], ["C", 0.8333, 0.5, 0.1268], ["C", 0.0, 0.8333, 0.1268], ["C", 0.0, 0.3333, 0.1268], ["Si", 0.1667, 0.6667, 0.1691], ["Si", 0.3333, 0.0, 0.1691], ["Si", 0.1667, 0.1667, 0.1691], ["Si", 0.3333, 0.5, 0.1691], ["Si", 0.5, 0.8333, 0.1691], ["Si", 0.5, 0.3333, 0.1691], ["Si", 0.6667, 0.6667, 0.1691], ["Si", 0.8333, 0.0, 0.1691], ["Si", 0.6667, 0.1667, 0.1691], ["Si", 0.8333, 0.5, 0.1691], ["Si", 0.0, 0.8333, 0.1691], ["Si", 0.0, 0.3333, 0.1691], ["C", 1.0, 0.5, 0.183], ["C", 0.1667, 0.8333, 0.183], ["C", 0.0, 0.0, 0.183], ["C", 0.1667, 0.3333, 0.183], ["C", 0.3333, 0.6667, 0.183], ["C", 0.3333, 0.1667, 0.183], ["C", 0.5, 0.5, 0.183], ["C", 0.6667, 0.8333, 0.183], ["C", 0.5, 1.0, 0.183], ["C", 0.6667, 0.3333, 0.183], ["C", 0.8333, 0.6667, 0.183], ["C", 0.8333, 0.1667, 0.183], ["Si", 1.0, 0.5, 0.2254], ["Si", 0.1667, 0.8333, 0.2254], ["Si", 0.0, 0.0, 0.2254], ["Si", 0.1667, 0.3333, 0.2254], ["Si", 0.3333, 0.6667, 0.2254], ["Si", 0.3333, 0.1667, 0.2254], ["Si", 0.5, 0.5, 0.2254], ["Si", 0.6667, 0.8333, 0.2254], ["Si", 0.5, 1.0, 0.2254], ["Si", 0.6667, 0.3333, 0.2254], ["Si", 0.8333, 0.6667, 0.2254], ["Si", 0.8333, 0.1667, 0.2254], ["C", 0.1667, 0.6667, 0.2395], ["C", 0.3333, 0.0, 0.2395], ["C", 0.1667, 0.1667, 0.2395], ["C", 0.3333, 0.5, 0.2395], ["C", 0.5, 0.8333, 0.2395], ["C", 0.5, 0.3333, 0.2395], ["C", 0.6667, 0.6667, 0.2395], ["C", 0.8333, 0.0, 0.2395], ["C", 0.6667, 0.1667, 0.2395], ["C", 0.8333, 0.5, 0.2395], ["C", 0.0, 0.8333, 0.2395], ["C", 0.0, 0.3333, 0.2395], ["H", 0.1667, 0.6667, 0.2635], ["H", 0.3333, 0.0, 0.2635], ["H", 0.1667, 0.1667, 0.2635], ["H", 0.3333, 0.5, 0.2635], ["H", 0.5, 0.8333, 0.2635], ["H", 0.5, 0.3333, 0.2635], ["H", 0.6667, 0.6667, 0.2635], ["H", 0.8333, 0.0, 0.2635], ["H", 0.6667, 0.1667, 0.2635], ["H", 0.8333, 0.5, 0.2635], ["H", 0.0, 0.8333, 0.2635], ["H", 0.0, 0.3333, 0.2635], ["O", 0.0372, 0.2474, 0.858], ["La", 0.6877, 0.9694, 0.6873], ["N", 0.4219, 0.3524, 0.922], ["N", 0.1684, 0.8111, 0.9611], ["N", 0.1759, 0.3682, 0.6516], ["O", 0.8417, 0.7189, 0.73], ["La", 0.3507, 0.3281, 0.8697], ["La", 0.9108, 0.3969, 0.6725], ["N", 0.4817, 0.9797, 0.6541], ["O", 0.1519, 0.174, 0.912], ["O", 0.3015, 0.8039, 0.6992], ["O", 0.1567, 0.8145, 0.7507], ["N", 0.331, 0.6684, 0.6499], ["O", 0.5191, 0.5238, 0.9659], ["O", 0.9007, 0.0304, 0.7153], ["O", 0.2418, 0.1422, 0.8344], ["O", 0.6567, 0.1825, 0.7812], ["Si", 0.5814, 0.4503, 0.9405], ["O", 0.782, 0.4717, 0.8206], ["La", 0.8912, 0.2328, 0.749], ["O", 0.1887, 0.3232, 0.9611], ["La", 0.4342, 0.6594, 0.7971], ["O", 0.0507, 0.4905, 0.8404], ["O", 0.0063, 0.9962, 0.6521], ["O", 0.6135, 0.5305, 0.7823], ["O", 0.7166, 0.9063, 0.8305], ["O", 0.0084, 0.6291, 0.9134], ["La", 0.2172, 0.2279, 0.7854], ["N", 0.6855, 0.589, 0.9176], ["O", 0.8819, 0.6743, 0.9637], ["O", 0.8569, 0.6595, 0.6513], ["Si", 0.6036, 0.8781, 0.8575], ["La", 0.0232, 0.3083, 0.9106], ["O", 0.3059, 0.154, 0.9644], ["O", 0.5988, 0.5396, 0.8427], ["Si", 0.1034, 0.3737, 0.8322], ["O", 0.5354, 0.6768, 0.7407], ["La", 0.0035, 0.8011, 0.6906], ["O", 0.5053, 0.4097, 0.7188], ["O", 0.009, 0.2905, 0.8021], ["O", 0.9899, 0.0331, 0.7847], ["La", 0.0437, 0.6615, 0.7973], ["Si", 0.3333, 0.8272, 0.9493], ["O", 0.4646, 0.9088, 0.7894], ["Si", 0.2738, 0.9836, 0.7464], ["La", 0.115, 0.1811, 0.6889], ["O", 0.1728, 0.824, 0.837], ["La", 0.3783, 0.0216, 0.8267], ["O", 0.4742, 0.5072, 0.6496], ["O", 0.9249, 0.8054, 0.8758], ["O", 0.0007, 0.5065, 0.9641], ["O", 0.2269, 0.6232, 0.7831], ["Si", 0.7239, 0.0451, 0.9393], ["O", 0.6711, 0.888, 0.9591], ["O", 0.6491, 0.3669, 0.9614], ["La", 0.965, 0.9603, 0.8377], ["O", 0.7889, 0.3033, 0.8823], ["Si", 0.2651, 0.2422, 0.9399], ["O", 0.6315, 0.8215, 0.8887], ["O", 0.8188, 0.1758, 0.9633], ["Si", 0.3311, 0.8198, 0.6642], ["Si", 0.6274, 0.1608, 0.8872], ["O", 0.4346, 0.7775, 0.8467], ["O", 0.7282, 0.2668, 0.7109], ["O", 0.3477, 0.5232, 0.699], ["O", 0.3532, 0.8256, 0.9136], ["O", 0.4472, 0.0329, 0.7385], ["O", 0.2305, 0.0575, 0.719], ["La", 0.7949, 0.2627, 0.8262], ["O", 0.3253, 0.171, 0.6518], ["O", 0.4651, 0.978, 0.9649], ["O", 0.1845, 0.8196, 0.6491], ["O", 0.9743, 0.5811, 0.7044], ["O", 0.2727, 0.4306, 0.8256], ["Si", 0.016, 0.6547, 0.9489], ["O", 0.2993, 0.0652, 0.7787], ["La", 0.18, 0.5999, 0.731], ["Si", 0.6997, 0.5663, 0.8134], ["O", 0.6697, 0.9934, 0.7465], ["O", 0.3068, 0.4323, 0.7533], ["O", 0.933, 0.4662, 0.7631], ["O", 0.6697, 0.8288, 0.6503], ["O", 0.2496, 0.4942, 0.8927], ["La", 0.2094, 0.6901, 0.875], ["O", 0.8336, 0.1576, 0.6512], ["O", 0.9914, 0.995, 0.9643], ["O", 0.6199, 0.0454, 0.8606], ["N", 0.3418, 0.6818, 0.9623], ["La", 0.4629, 0.6397, 0.9214], ["O", 0.5073, 0.197, 0.8738], ["O", 0.8449, 0.0616, 0.9155], ["O", 0.8432, 0.7307, 0.8087], ["La", 0.795, 0.5537, 0.8782], ["Si", 0.5565, 0.0261, 0.7641], ["La", 0.4881, 0.1916, 0.6883], ["O", 0.6216, 0.0895, 0.9197], ["La", 0.7464, 0.478, 0.7392], ["O", 0.0403, 0.3475, 0.7108], ["Si", 0.438, 0.511, 0.7287], ["La", 0.8774, 0.8592, 0.9226], ["O", 0.6676, 0.3277, 0.6508], ["Si", 0.3337, 0.5167, 0.6626], ["La", 0.7908, 0.848, 0.76]]}, "structure_after_r2scan": {"lattice_angstrom": [[9.228, 5.328, 0.0], [-9.228, 5.328, 0.0], [0.0, 0.0, 44.679]], "sites_fractional": [["Si", 0.0015, 0.4995, 0.6037], ["Si", 0.1711, 0.8347, 0.6134], ["Si", 0.0022, 0.9993, 0.6157], ["Si", 0.1715, 0.3366, 0.6142], ["Si", 0.3373, 0.6661, 0.611], ["Si", 0.3309, 0.1667, 0.6152], ["Si", 0.5009, 0.501, 0.6128], ["Si", 0.6684, 0.8301, 0.614], ["Si", 0.5009, 0.9976, 0.6147], ["Si", 0.6612, 0.3266, 0.6141], ["Si", 0.8372, 0.6646, 0.6152], ["Si", 0.8306, 0.1597, 0.6145], ["C", 0.1689, 0.6676, 0.5981], ["C", 0.335, 0.0013, 0.5998], ["C", 0.1658, 0.1668, 0.6001], ["C", 0.3348, 0.4998, 0.5976], ["C", 0.5029, 0.8334, 0.5986], ["C", 0.499, 0.3324, 0.6], ["C", 0.6707, 0.6647, 0.5999], ["C", 0.8354, 0.9978, 0.6], ["C", 0.6668, 0.1639, 0.5999], ["C", 0.8312, 0.4958, 0.5994], ["C", 0.0028, 0.8325, 0.6006], ["C", 0.9994, 0.3299, 0.5999], ["Si", 0.1676, 0.6678, 0.5556], ["Si", 0.3335, 0.0009, 0.5576], ["Si", 0.1668, 0.1666, 0.5579], ["Si", 0.3342, 0.4997, 0.5565], ["Si", 0.5014, 0.8338, 0.5571], ["Si", 0.4991, 0.3325, 0.5576], ["Si", 0.6676, 0.6668, 0.5576], ["Si", 0.8334, 0.9993, 0.5577], ["Si", 0.6657, 0.165, 0.5576], ["Si", 0.8319, 0.4991, 0.5563], ["Si", 0.0006, 0.8342, 0.5579], ["Si", 0.9995, 0.3315, 0.5564], ["C", 0.1667, 0.5, 0.543], ["C", 0.3333, 0.8333, 0.543], ["C", 0.1667, 1.0, 0.543], ["C", 0.3333, 0.3333, 0.543], ["C", 0.5, 0.6667, 0.543], ["C", 0.5, 0.1667, 0.543], ["C", 0.6667, 0.5, 0.543], ["C", 0.8333, 0.8333, 0.543], ["C", 0.6667, 1.0, 0.543], ["C", 0.8333, 0.3333, 0.543], ["C", 0.0, 0.6667, 0.543], ["C", 0.0, 0.1667, 0.543], ["Si", 0.1667, 0.5, 0.5007], ["Si", 0.3333, 0.8333, 0.5007], ["Si", 0.1667, 1.0, 0.5007], ["Si", 0.3333, 0.3333, 0.5007], ["Si", 0.5, 0.6667, 0.5007], ["Si", 0.5, 0.1667, 0.5007], ["Si", 0.6667, 0.5, 0.5007], ["Si", 0.8333, 0.8333, 0.5007], ["Si", 0.6667, 1.0, 0.5007], ["Si", 0.8333, 0.3333, 0.5007], ["Si", 0.0, 0.6667, 0.5007], ["Si", 0.0, 0.1667, 0.5007], ["C", 0.1667, 0.6667, 0.4865], ["C", 0.3333, 0.0, 0.4865], ["C", 0.1667, 0.1667, 0.4865], ["C", 0.3333, 0.5, 0.4865], ["C", 0.5, 0.8333, 0.4865], ["C", 0.5, 0.3333, 0.4865], ["C", 0.6667, 0.6667, 0.4865], ["C", 0.8333, 0.0, 0.4865], ["C", 0.6667, 0.1667, 0.4865], ["C", 0.8333, 0.5, 0.4865], ["C", 0.0, 0.8333, 0.4865], ["C", 0.0, 0.3333, 0.4865], ["Si", 0.1667, 0.6667, 0.4443], ["Si", 0.3333, 0.0, 0.4443], ["Si", 0.1667, 0.1667, 0.4443], ["Si", 0.3333, 0.5, 0.4443], ["Si", 0.5, 0.8333, 0.4443], ["Si", 0.5, 0.3333, 0.4443], ["Si", 0.6667, 0.6667, 0.4443], ["Si", 0.8333, 0.0, 0.4443], ["Si", 0.6667, 0.1667, 0.4443], ["Si", 0.8333, 0.5, 0.4443], ["Si", 0.0, 0.8333, 0.4443], ["Si", 0.0, 0.3333, 0.4443], ["C", 1.0, 0.5, 0.4303], ["C", 0.1667, 0.8333, 0.4303], ["C", 0.0, 0.0, 0.4303], ["C", 0.1667, 0.3333, 0.4303], ["C", 0.3333, 0.6667, 0.4303], ["C", 0.3333, 0.1667, 0.4303], ["C", 0.5, 0.5, 0.4303], ["C", 0.6667, 0.8333, 0.4303], ["C", 0.5, 1.0, 0.4303], ["C", 0.6667, 0.3333, 0.4303], ["C", 0.8333, 0.6667, 0.4303], ["C", 0.8333, 0.1667, 0.4303], ["Si", 1.0, 0.5, 0.3879], ["Si", 0.1667, 0.8333, 0.3879], ["Si", 0.0, 0.0, 0.3879], ["Si", 0.1667, 0.3333, 0.3879], ["Si", 0.3333, 0.6667, 0.3879], ["Si", 0.3333, 0.1667, 0.3879], ["Si", 0.5, 0.5, 0.3879], ["Si", 0.6667, 0.8333, 0.3879], ["Si", 0.5, 1.0, 0.3879], ["Si", 0.6667, 0.3333, 0.3879], ["Si", 0.8333, 0.6667, 0.3879], ["Si", 0.8333, 0.1667, 0.3879], ["C", 0.1667, 0.6667, 0.3738], ["C", 0.3333, 0.0, 0.3738], ["C", 0.1667, 0.1667, 0.3738], ["C", 0.3333, 0.5, 0.3738], ["C", 0.5, 0.8333, 0.3738], ["C", 0.5, 0.3333, 0.3738], ["C", 0.6667, 0.6667, 0.3738], ["C", 0.8333, 0.0, 0.3738], ["C", 0.6667, 0.1667, 0.3738], ["C", 0.8333, 0.5, 0.3738], ["C", 0.0, 0.8333, 0.3738], ["C", 0.0, 0.3333, 0.3738], ["H", 0.1667, 0.6667, 0.3499], ["H", 0.3333, 0.0, 0.3499], ["H", 0.1667, 0.1667, 0.3499], ["H", 0.3333, 0.5, 0.3499], ["H", 0.5, 0.8333, 0.3499], ["H", 0.5, 0.3333, 0.3499], ["H", 0.6667, 0.6667, 0.3499], ["H", 0.8333, 0.0, 0.3499], ["H", 0.6667, 0.1667, 0.3499], ["H", 0.8333, 0.5, 0.3499], ["H", 0.0, 0.8333, 0.3499], ["H", 0.0, 0.3333, 0.3499], ["Si", 0.0001, 0.4985, 0.0013], ["Si", 0.1647, 0.8307, 0.0002], ["Si", 0.9971, 0.9986, 0.9996], ["Si", 0.1705, 0.3302, 0.9989], ["Si", 0.3326, 0.6657, 0.9998], ["Si", 0.3256, 0.1623, 0.001], ["Si", 0.5018, 0.5048, 0.0021], ["Si", 0.6662, 0.8447, 0.9986], ["Si", 0.4912, 0.9964, 0.0009], ["Si", 0.6602, 0.3378, 0.9983], ["Si", 0.8413, 0.6692, 0.0004], ["Si", 0.8306, 0.1689, 0.0001], ["C", 0.1653, 0.6649, 0.0151], ["C", 0.3289, 0.9989, 0.0148], ["C", 0.1628, 0.1651, 0.0147], ["C", 0.3323, 0.4993, 0.0139], ["C", 0.4996, 0.8343, 0.0146], ["C", 0.4955, 0.333, 0.0141], ["C", 0.6727, 0.6756, 0.0123], ["C", 0.8318, 0.0036, 0.0138], ["C", 0.6618, 0.1688, 0.0122], ["C", 0.8308, 0.4978, 0.014], ["C", 0.0014, 0.8348, 0.0146], ["C", 0.0018, 0.3323, 0.0126], ["Si", 0.1665, 0.6665, 0.0566], ["Si", 0.3319, 0.9993, 0.0566], ["Si", 0.1658, 0.1664, 0.0564], ["Si", 0.3324, 0.4994, 0.0563], ["Si", 0.5004, 0.8334, 0.0564], ["Si", 0.499, 0.3327, 0.0563], ["Si", 0.6687, 0.6697, 0.0558], ["Si", 0.8327, 0.0002, 0.0561], ["Si", 0.6654, 0.1672, 0.0557], ["Si", 0.8326, 0.4995, 0.0563], ["Si", 0.0007, 0.8337, 0.0564], ["Si", 0.0009, 0.3329, 0.056], ["C", 0.1667, 0.5, 0.0703], ["C", 0.3333, 0.8333, 0.0703], ["C", 0.1667, 1.0, 0.0703], ["C", 0.3333, 0.3333, 0.0703], ["C", 0.5, 0.6667, 0.0703], ["C", 0.5, 0.1667, 0.0703], ["C", 0.6667, 0.5, 0.0703], ["C", 0.8333, 0.8333, 0.0703], ["C", 0.6667, 1.0, 0.0703], ["C", 0.8333, 0.3333, 0.0703], ["C", 0.0, 0.6667, 0.0703], ["C", 0.0, 0.1667, 0.0703], ["Si", 0.1667, 0.5, 0.1127], ["Si", 0.3333, 0.8333, 0.1127], ["Si", 0.1667, 1.0, 0.1127], ["Si", 0.3333, 0.3333, 0.1127], ["Si", 0.5, 0.6667, 0.1127], ["Si", 0.5, 0.1667, 0.1127], ["Si", 0.6667, 0.5, 0.1127], ["Si", 0.8333, 0.8333, 0.1127], ["Si", 0.6667, 1.0, 0.1127], ["Si", 0.8333, 0.3333, 0.1127], ["Si", 0.0, 0.6667, 0.1127], ["Si", 0.0, 0.1667, 0.1127], ["C", 0.1667, 0.6667, 0.1268], ["C", 0.3333, 0.0, 0.1268], ["C", 0.1667, 0.1667, 0.1268], ["C", 0.3333, 0.5, 0.1268], ["C", 0.5, 0.8333, 0.1268], ["C", 0.5, 0.3333, 0.1268], ["C", 0.6667, 0.6667, 0.1268], ["C", 0.8333, 0.0, 0.1268], ["C", 0.6667, 0.1667, 0.1268], ["C", 0.8333, 0.5, 0.1268], ["C", 0.0, 0.8333, 0.1268], ["C", 0.0, 0.3333, 0.1268], ["Si", 0.1667, 0.6667, 0.1691], ["Si", 0.3333, 0.0, 0.1691], ["Si", 0.1667, 0.1667, 0.1691], ["Si", 0.3333, 0.5, 0.1691], ["Si", 0.5, 0.8333, 0.1691], ["Si", 0.5, 0.3333, 0.1691], ["Si", 0.6667, 0.6667, 0.1691], ["Si", 0.8333, 0.0, 0.1691], ["Si", 0.6667, 0.1667, 0.1691], ["Si", 0.8333, 0.5, 0.1691], ["Si", 0.0, 0.8333, 0.1691], ["Si", 0.0, 0.3333, 0.1691], ["C", 1.0, 0.5, 0.183], ["C", 0.1667, 0.8333, 0.183], ["C", 0.0, 0.0, 0.183], ["C", 0.1667, 0.3333, 0.183], ["C", 0.3333, 0.6667, 0.183], ["C", 0.3333, 0.1667, 0.183], ["C", 0.5, 0.5, 0.183], ["C", 0.6667, 0.8333, 0.183], ["C", 0.5, 1.0, 0.183], ["C", 0.6667, 0.3333, 0.183], ["C", 0.8333, 0.6667, 0.183], ["C", 0.8333, 0.1667, 0.183], ["Si", 1.0, 0.5, 0.2254], ["Si", 0.1667, 0.8333, 0.2254], ["Si", 0.0, 0.0, 0.2254], ["Si", 0.1667, 0.3333, 0.2254], ["Si", 0.3333, 0.6667, 0.2254], ["Si", 0.3333, 0.1667, 0.2254], ["Si", 0.5, 0.5, 0.2254], ["Si", 0.6667, 0.8333, 0.2254], ["Si", 0.5, 1.0, 0.2254], ["Si", 0.6667, 0.3333, 0.2254], ["Si", 0.8333, 0.6667, 0.2254], ["Si", 0.8333, 0.1667, 0.2254], ["C", 0.1667, 0.6667, 0.2395], ["C", 0.3333, 0.0, 0.2395], ["C", 0.1667, 0.1667, 0.2395], ["C", 0.3333, 0.5, 0.2395], ["C", 0.5, 0.8333, 0.2395], ["C", 0.5, 0.3333, 0.2395], ["C", 0.6667, 0.6667, 0.2395], ["C", 0.8333, 0.0, 0.2395], ["C", 0.6667, 0.1667, 0.2395], ["C", 0.8333, 0.5, 0.2395], ["C", 0.0, 0.8333, 0.2395], ["C", 0.0, 0.3333, 0.2395], ["H", 0.1667, 0.6667, 0.2635], ["H", 0.3333, 0.0, 0.2635], ["H", 0.1667, 0.1667, 0.2635], ["H", 0.3333, 0.5, 0.2635], ["H", 0.5, 0.8333, 0.2635], ["H", 0.5, 0.3333, 0.2635], ["H", 0.6667, 0.6667, 0.2635], ["H", 0.8333, 0.0, 0.2635], ["H", 0.6667, 0.1667, 0.2635], ["H", 0.8333, 0.5, 0.2635], ["H", 0.0, 0.8333, 0.2635], ["H", 0.0, 0.3333, 0.2635], ["O", 0.0279, 0.2299, 0.8572], ["La", 0.6916, 0.9711, 0.6863], ["N", 0.4167, 0.3478, 0.9228], ["N", 0.1644, 0.8053, 0.9609], ["N", 0.1849, 0.3654, 0.6518], ["O", 0.8225, 0.6846, 0.7288], ["La", 0.3483, 0.3131, 0.8706], ["La", 0.8925, 0.3985, 0.674], ["N", 0.4889, 0.98, 0.6531], ["O", 0.1478, 0.1637, 0.9127], ["O", 0.3466, 0.8133, 0.6999], ["O", 0.1631, 0.8005, 0.7505], ["N", 0.3339, 0.666, 0.6496], ["O", 0.5188, 0.5198, 0.966], ["O", 0.903, 0.9995, 0.7135], ["O", 0.2379, 0.1236, 0.8364], ["O", 0.6684, 0.1722, 0.781], ["Si", 0.5781, 0.4431, 0.9408], ["O", 0.7641, 0.4342, 0.8237], ["La", 0.8954, 0.2373, 0.7488], ["O", 0.186, 0.318, 0.9613], ["La", 0.4338, 0.6555, 0.8006], ["O", 0.0482, 0.4756, 0.839], ["O", 0.0091, 0.9968, 0.652], ["O", 0.5242, 0.3759, 0.7897], ["O", 0.7154, 0.8995, 0.8327], ["O", 0.0027, 0.624, 0.9134], ["La", 0.23, 0.2163, 0.7863], ["N", 0.681, 0.5796, 0.9174], ["O", 0.8784, 0.6697, 0.9637], ["O", 0.8528, 0.65, 0.6507], ["Si", 0.6008, 0.8692, 0.8596], ["La", 0.019, 0.298, 0.9122], ["O", 0.3029, 0.1472, 0.9647], ["O", 0.5779, 0.5059, 0.8439], ["Si", 0.1003, 0.358, 0.8314], ["O", 0.501, 0.6037, 0.7502], ["La", 0.988, 0.797, 0.6897], ["O", 0.494, 0.3824, 0.7165], ["O", 0.0076, 0.2712, 0.8012], ["O", 0.9958, 0.9967, 0.7877], ["La", 0.039, 0.6409, 0.7956], ["Si", 0.3287, 0.8211, 0.9491], ["O", 0.4716, 0.9004, 0.7903], ["Si", 0.2773, 0.9706, 0.7466], ["La", 0.1203, 0.1837, 0.6902], ["O", 0.1644, 0.8058, 0.8353], ["La", 0.3727, 0.0062, 0.8276], ["O", 0.4811, 0.5098, 0.6491], ["O", 0.917, 0.791, 0.8749], ["O", 0.9973, 0.5019, 0.9641], ["O", 0.2267, 0.6037, 0.782], ["Si", 0.7232, 0.0367, 0.9398], ["O", 0.669, 0.8817, 0.9597], ["O", 0.6456, 0.3601, 0.9617], ["La", 0.9698, 0.959, 0.8393], ["O", 0.7862, 0.2921, 0.8837], ["Si", 0.2607, 0.2349, 0.9405], ["O", 0.628, 0.8108, 0.8904], ["O", 0.8204, 0.17, 0.963], ["Si", 0.3419, 0.8199, 0.6644], ["Si", 0.6235, 0.1519, 0.8888], ["O", 0.4308, 0.7692, 0.8488], ["O", 0.7225, 0.2676, 0.7117], ["O", 0.3605, 0.5282, 0.6987], ["O", 0.3456, 0.8174, 0.9133], ["O", 0.4531, 0.0269, 0.7399], ["O", 0.2326, 0.0409, 0.7188], ["La", 0.792, 0.2331, 0.8283], ["O", 0.3258, 0.1685, 0.6516], ["O", 0.459, 0.9709, 0.9649], ["O", 0.1936, 0.8223, 0.6503], ["O", 0.0255, 0.6076, 0.6973], ["O", 0.2705, 0.4157, 0.8258], ["Si", 0.0121, 0.6494, 0.949], ["O", 0.297, 0.0454, 0.7796], ["La", 0.191, 0.602, 0.7283], ["Si", 0.648, 0.4869, 0.8129], ["O", 0.6719, 0.9785, 0.746], ["O", 0.2548, 0.3473, 0.7419], ["O", 0.9282, 0.4625, 0.7598], ["O", 0.6716, 0.8277, 0.6501], ["O", 0.2379, 0.4845, 0.8932], ["La", 0.1967, 0.6767, 0.8755], ["O", 0.8348, 0.1612, 0.6511], ["O", 0.9867, 0.988, 0.9641], ["O", 0.6141, 0.0346, 0.8624], ["N", 0.3389, 0.6772, 0.9623], ["La", 0.4529, 0.6272, 0.9218], ["O", 0.5034, 0.1878, 0.8758], ["O", 0.8402, 0.0509, 0.9153], ["O", 0.7588, 0.6394, 0.7948], ["La", 0.7848, 0.537, 0.8779], ["Si", 0.5628, 0.0156, 0.7645], ["La", 0.4807, 0.1735, 0.6879], ["O", 0.6177, 0.0799, 0.9211], ["La", 0.7073, 0.4499, 0.7468], ["O", 0.0255, 0.3365, 0.708], ["Si", 0.4118, 0.4666, 0.728], ["La", 0.8712, 0.8465, 0.9225], ["O", 0.6595, 0.3211, 0.6503], ["Si", 0.34, 0.5165, 0.6622], ["La", 0.8031, 0.842, 0.758]]}, "definitions": "The barrier for holes is the channel's valence edge less the insulator's, and that for electrons is the insulator's conduction edge less the channel's. By our own rule, the glass's valence edge passes over one filled level for every 20 anions, which in oxides usually puts it 0.2 to 0.7 eV under the highest, and with nitrogen can put it further. Its conduction edge passes over up to as many empty levels that are spread over fewer than ten atoms.", "run_times": ["r²SCAN and HSE06 on the channel's crystal (8 atoms): 8 s on 16 vCPUs (Intel Xeon).", "melt, quench and vibrations of the glass with PET-MAD, 6 runs (105 atoms): 1,453 to 2,570 s each on 4 vCPUs (AMD EPYC, Intel Xeon).", "r²SCAN relaxation of the glass in the DFT code, 6 runs (105 atoms): 165 to 677 s each on 16 vCPUs (AMD EPYC).", "levels of the glass in the DFT code, once with HSE06 and twice with dielectric-dependent PBE0, 6 runs (105 atoms): 251 to 598 s each on 16 vCPUs (AMD EPYC, Intel Xeon).", "melt and quench of the insulator on the channel with PET-MAD, 10 runs (271 atoms): 1,059 to 2,061 s each on 16 vCPUs (AMD EPYC).", "r²SCAN relaxation of the stack in the DFT code, 10 runs (367 atoms): 208 to 428 s each on 16 vCPUs (AMD EPYC, Intel Xeon)."]}